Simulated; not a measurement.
{"formula": "CrCo2Os", "space_group": "Cmcm", "property": "optical response and colour of a metal", "method": {"name": "r²SCAN", "program": "dft", "known_error": "In our tests on 21 metals, its reflectance near 633 nm missed the measured one by 4 percentage points in the median, but by 19 to 28 in copper, TiN and AuAl₂, and in an earlier test by 38 in VN."}, "notes": ["The spectrum is that of independent particles, without local fields or spin–orbit coupling. The free electrons' damping isn't calculated, but taken as 0.1 eV. The transitions between bands are smeared by 0.1 eV, and their lifetimes, which would smooth peaks and dips, are left out.", "A reflectance is a flat surface's at normal incidence, and the colour is that of its mirror reflection in daylight. They and ε are means over polarisations. The film is free-standing and has that mean ε, and the sunlight is AM1.5G. The sphere is far smaller than the wavelength, and a value for a range is a mean over photon energy.", "These are the figures of the magnetic order that is given, and can change much with that order. The plasma energy and colour can be far off if the moments are false.", "The lowest plasmon is taken as the first energy at which ε₁ rises through zero with an ε₂ under 2, or under 5 if that zero is sharp. The strongest peak of energy loss can lie far higher. Over 8 eV ε₁ often grazes zero, so the plasmon can be many eV wide, and another zero could have counted. Its energy hasn't been tested against measurement.", "The remaining notes are on the crystal's structure and ground state.", "r²SCAN puts the magnetic metals Cr, Fe and Co too low in energy beside many of their compounds, so one that has been made can seem unstable, most of all where that element is among its competing phases.", "r²SCAN can give a metal moments that are too large, or that the real one lacks, and can choose the wrong order."], "values": {"unscreened_plasma_energy_of_free_electrons_eV": 3.66, "least_unscreened_plasma_energy_over_polarisations_eV": 2.85, "polarisation_of_plasmon_and_onset": "along c", "lowest_plasmon_eV": 22.86, "interband_onset_eV": null, "reflectance_percent": {"450 nm": 68, "550 nm": 69, "633 nm": 68, "650 nm": 68}, "permittivity_at_633_nm": {"ε1": 4.7, "ε2": 55}, "interband_ε2": {"0.5 eV": 78, "0.75 eV": 56, "1 eV": 54, "1.25 eV": 42, "1.5 eV": 46, "2 eV": 54, "3 eV": 27, "5 eV": 8.3}, "colour_CIELAB": {"L*": 86, "a*": 0, "b*": 1, "C*": 1}, "sunlight_absorbed_by_an_opaque_piece_percent": 34, "daylight_through_a_10_nm_film_percent": 7, "width_of_hyperbolic_range_eV": 0.0, "absorption_of_a_small_sphere_in_water_um2_per_um3": {"400 to 700 nm": 6.6, "700 to 1350 nm": 2.4}, "mean_interband_ε2_from_800_to_2500_nm": 53}, "structure": {"cell": {"a": 5.165, "b": 8.951, "c": 4.126}, "sites": [["Cr", "4c", 0, 0.1659, 0.25], ["Co", "8g", 0.2513, 0.9206, 0.25], ["Os", "4c", 0, 0.6654, 0.25]], "relaxed_in": "r²SCAN", "starting_structure": "a calculated one from the Open Quantum Materials Database"}, "ground_state": {"method": "r²SCAN", "program": "dft", "energy_above_hull_meV_per_atom": 112, "magnetic_order": "ferrimagnetic"}, "notes_on_the_results": {"notes": ["The free electrons' plasma energy is 3.66 eV (2.8 along a, 3.9 along b and 4.1 along c). The plasmon is given for light polarised along c, where the crystal conducts best. That polarisation's ε₁ first rises through zero at 0.59 eV, but with an ε₂ of 72 that is too damped to count as a plasmon. The lowest zero that is sharp, or has little loss, is the plasmon at 22.86 eV.", "Up to 8 eV, the mean ε₂ of the transitions between bands has a local peak of 56 at 1.9 eV. For light polarised along c, the ε₂ of the transitions between bands is already over 1 at 0.3 eV, the lowest energy that is looked at, so no onset is given. A clear window, in which it stays under 1 just above the plasmon, is looked for only where the plasmon lies under 5 eV.", "At 633 nm, by axis, ε is 16 + 63i along a, 7.1 + 55i along b and −8.8 + 48i along c. Depending on the polarisation, it reflects 68% along a, 67% along b and 70% along c, a contrast of 3 points.", "The absorption of a small sphere of it in water has no strong, clear peak between 0.5 and 5 eV, but rises to 50 μm² per μm³ by 5 eV. The sphere's plasmon needs ε₁ near −3.5 and a small ε₂.", "From 1.78 eV to 2.21 eV, ε₁ is negative for one polarisation and positive for another, and that is the widest of several such stretches. But to count as hyperbolic it has to be larger in size than ε₂ in both, and no such range is 0.05 eV wide. Within that stretch it comes nearest at 2.00 eV, where ε is 13 + 62i along a, 4.7 + 54i along b and −9.5 + 46i along c."]}, "run_times": {"this_property": ["r²SCAN single point with independent-particle optics (8 atoms, 1,000 k-points, 138 bands, k·p interpolation between the k-points, spin-polarised): 2.8 min on 16 vCPUs (Intel Xeon)."]}}